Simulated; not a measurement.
{"formula": "TiFe", "space_group": "Pm-3m", "property": "the elastic constants, and the bulk, shear and Young's moduli, in HSE06+D3", "method": {"name": "small strains in HSE06, starting from the crystal as relaxed in HSE06+D3", "program": "dft", "run_in": "HSE06+D3", "in_general": "The crystal is relaxed in HSE06, with D3 dispersion if its ground state is in HSE06+D3 or has layers, chains or molecules, and strained slightly along each independent direction, in its magnetic order. Each cell's atoms are relaxed on a coarse k-mesh, and r²SCAN's change of stress on a fine one corrects for that, except in magnetic, correlated or nearly gapless insulators. The moduli are Hill's means at 0 K. The DFT code relaxes the crystal and each strained cell's atoms, and gives the stresses. Our own scripts combine them and fit the constants."}, "caution": "Some of these results are doubtful; see the notes after them.", "values": {"bulk_modulus_in_HSE06+D3_in_GPa": null, "shear_modulus_in_HSE06+D3_in_GPa": null, "Young's_modulus_in_HSE06+D3_in_GPa": null}, "structure": {"cell": {"a": 3.008}, "sites": [["Ti", "1a", 0, 0, 0], ["Fe", "1b", 0.5, 0.5, 0.5]], "relaxed_in": "HSE06+D3", "starting_structure": "a measured one from the Crystallography Open Database"}, "notes_on_the_results": {"notes": ["There are no reliable elastic constants in HSE06+D3. A strained cell lies 3.8 meV per atom lower than it would if its stress were linear in the strain, so the stresses give no reliable elastic constants. That can happen where a strain lets an open shell's orbitals or spins settle into another state, or where the crystal is near an instability.", "A linear fit to the stresses all the same gives, in GPa, C₁₁ = 191, C₁₂ = 98.0, C₄₄ = −44.7 (atoms relaxed under strains of about 2%). By those the crystal would be mechanically unstable. These numbers may be far off, and don't count as results."]}, "run_times": {"this_calculation": ["r²SCAN+rVV10 relaxation in a fixed cell for the elastic constants, 3 runs (2 atoms, 27×27×27 k-mesh, spin-polarised, 1 step): 8 to 70 s each on 16 vCPUs, summing to 2.0 min.", "HSE06+D3 relaxation in a fixed cell for the elastic constants, 3 runs (2 atoms, 1,458 k-points, spin-polarised, 1 step): 59 s to 2.3 min each on 16 vCPUs (AMD EPYC), summing to 4.8 min.", "r²SCAN+rVV10 single point for the elastic constants, 6 runs (2 atoms, spin-polarised): from 7 s (1,458 k-points) to 34 s (27×27×27 k-mesh) on 4 vCPUs (Intel Xeon), summing to 2.1 min.", "r²SCAN+rVV10 single point for the elastic constants, 2 runs (2 atoms, 27×27×27 k-mesh, spin-polarised): 24 to 48 s each on 16 vCPUs.", "HSE06+D3 single point for the elastic constants, 2 runs (2 atoms, 2,000 k-points, spin-polarised): 2.1 to 5.2 min each on 16 vCPUs (AMD EPYC).", "Together these used 4.2 vCPU-hours."]}}